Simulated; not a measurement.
{"formula": "YF3", "space_group": "P6_3cm", "property": "elastic stiffness", "method": {"name": "r²SCAN, from the stresses under small strains with the atoms relaxed, at 0 K", "program": "dft", "known_error": "In our tests of r²SCAN on semiconductors and insulators without moments, the bulk modulus was typically 6% from the measured one (167 crystals), and the shear modulus 4%, mostly too high (57)."}, "notes": ["The remaining notes are on the crystal's structure and ground state.", "The gap of a halide in r²SCAN is typically 25 to 35% too narrow, by our tests."], "caution": "Some of these results are doubtful; see the notes after them.", "structure": {"cell": {"a": 6.763, "c": 6.949}, "sites": [["Y", "6c", 0.3245, 0, 0], ["F", "2a", 0, 0, 0.0734], ["F", "4b", "1/3", "2/3", 0.4561], ["F", "6c", 0.2716, 0, 0.3311], ["F", "6c", 0.3852, 0, 0.6737]], "relaxed_in": "r²SCAN", "starting_structure": "a guess, made by putting other elements into another crystal's structure, and relaxing or resizing it with learned potentials"}, "values": {"bulk_modulus_GPa": null, "shear_modulus_GPa": null, "young_modulus_GPa": null, "poisson_ratio": null, "elastically_stable": null, "elastic_constants_GPa": null, "density_g_per_cm3": 5.28}, "measured": ["Measured on YF3 (orthorhombic YF3 type, Pnma): density 5.069 g/cm³ (X-ray density, X-ray diffraction).", "Measured on YF3 (Pnma): density 5.069 g/cm³.", "Measured on YF3 (Pnma): density 5.07 g/cm³."], "ground_state": {"method": "r²SCAN", "program": "dft", "energy_above_hull_meV_per_atom": 29, "magnetic_order": "none"}, "notes_on_the_results": {"notes": ["A strain of about 1% moves atoms by up to 0.30 Å, too far for the stresses to be taken as linear in it, so there are no reliable elastic constants. The crystal is very soft along that motion, or unstable. Atoms of the site F2, counting that element's sites in the structure's order, move furthest, one of them roughly along c, under the strain ε₁ = +0.3%, ε₂ = +0.8%, ε₄ = +0.8%, ε₅ = −1.3%, ε₆ = +0.9% (x along a and y in the plane of a and b).", "A linear fit to the stresses all the same gives, in GPa, C₁₁ = 211, C₁₂ = 109, C₁₃ = 81.9, C₃₃ = 268, C₄₄ = 49.7 (atoms relaxed under strains of about 1%, x along a and y in the plane of a and b). Hill's mean of those gives a bulk modulus of 137 GPa and a shear modulus of 56.5 GPa. These numbers may be far off, and don't count as results.", "The remaining notes are on the crystal's structure and ground state.", "The crystal lies 29 meV per atom above another structure of this formula, a measured one (COD 4124705) in space group Pnma."]}, "run_times": {"this_property": ["r²SCAN relaxation in a fixed cell for the elastic constants, 4 runs (24 atoms, 5×5×5 k-mesh): from 13 s (4 steps) to 55 s (6 steps) on 16 vCPUs (AMD EPYC), summing to 2.1 min."]}}